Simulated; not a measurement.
{"formula": "Zr5Pb3S", "space_group": "P6_3/mcm", "property": "surface energy and work function", "of": {"face": "(0 0 0 1)", "terminations": ["Zr2S, with Zr3Pb3 at 1.52 Å beneath it as cut", "Zr3Pb3, with Zr2S at 1.52 Å beneath it as cut"]}, "method": {"name": "r²SCAN on a slab", "program": "dft", "known_error": "In our r²SCAN tests, work functions were 0.2 eV too low on average and up to 0.7 (37 faces of 16 crystals), and five elements' mean surface energies within 21% of measurement; compounds' are untested."}, "notes": ["The surface stress is rough: in our test on one face of a metal, it went from 0.8 to 1.9 N/m with the mesh and the thickness.", "The slab's two sides differ, so its energy and stress are their means, and any pair of numbers is in the order of the terminations.", "The slab is bare and stoichiometric. A learned potential (PET-OMat) chose its cut and starting positions, from which r²SCAN relaxed it, with its middle held. A reconstruction may have been missed, and no other thickness was tried.", "The values leave out spin–orbit coupling."], "structure": {"cell": {"a": 8.649, "c": 6.06}, "sites": [["Zr", "4d", "1/3", "2/3", 0], ["Zr", "6g", 0.2492, 0, 0.25], ["Pb", "6g", 0.6011, 0, 0.25], ["S", "2b", 0, 0, 0]], "relaxed_in": "r²SCAN", "starting_structure": "a calculated one from the Open Quantum Materials Database", "slab": {"atoms": 36, "thickness_A": 12.1, "surface_cell": {"a": 8.65, "b": 8.65, "gamma": 120.0}}}, "values": {"mean_surface_energy_J_per_m2": 1.4, "work_function_eV": [2.99, 3.8], "mean_tensile_surface_stress_averaged_over_directions_N_per_m": 1.1, "outer_atoms_move_out_from_slab_middle_A": [{"Zr": -0.19, "S": 0.04}, {"Zr": -0.29, "Pb": 0.13}]}, "ground_state": {"method": "r²SCAN", "program": "dft", "energy_above_hull_meV_per_atom": 0, "magnetic_order": "none"}, "notes_on_the_results": {"notes": ["The cut breaks 21.6 Zr–Zr (3.03 to 3.72 Å), 18.5 Zr–Pb (3.05 to 3.29 Å) and 4.6 Zr–S (2.63 Å) bonds per nm², besides 4.6 Pb–Pb (3.50 Å) contacts, for the two new faces together.", "Another cut of this face gives 1.32 J/m².", "Another cut of this face gives 1.34 J/m², as the mean of its two sides."]}, "run_times": {"this_property": ["The learned potential PET-OMat, first guess at the structure, which DFT may not use (18 atoms): 10 s on 4 vCPUs (AMD EPYC).", "The learned potential PET-OMat, screening and relaxations of candidate slabs, 3 runs (at most 112 atoms): from 56 s (1 face) to 3.7 min (11 faces) on 16 vCPUs, summing to 5.6 min.", "r²SCAN relaxation in a fixed cell, 5 runs (cell with vacuum): from 31 s (36 atoms, 25 k-points, 5 steps) to 2.8 min (72 atoms, 15 k-points, 6 steps) on 16 vCPUs (AMD EPYC), summing to 7.0 min.", "r²SCAN single point, 9 runs: from 13 s (18 atoms, 539 k-points) to 2.4 min (90 atoms, 24 k-points, cell with vacuum) on 16 vCPUs (AMD EPYC), summing to 10 min.", "Together these used 6.0 vCPU-hours.", "These runs were for 5 cuts of its faces together."]}}